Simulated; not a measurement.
{"formula": "CoGa2S4", "space_group": "I-4", "property": "surface energy and band edges", "of": {"face": "(1 0 1)", "terminations": ["S, with Co at 0.60 Å beneath it as cut", "S, with Ga at 0.60 Å and S at 1.15 Å beneath it as cut"]}, "method": {"name": "r²SCAN on a slab", "program": "dft"}, "notes": ["Those differ slightly, which adds to the error of any difference between the runs, and can by itself fail a check.", "The cut breaks 3.3 Co–S (2.29 Å) and 3.3 Ga–S (2.29 Å) bonds per nm², for the two new faces together.", "The slab's two sides differ, so its energy and stress are their means, and any pair of numbers is in the order of the terminations.", "The slab is bare and stoichiometric. A learned potential (PET-OMat) chose its cut.", "The remaining notes are on the crystal's structure and ground state.", "r²SCAN can choose the wrong magnetic order, or give one to a crystal that really has none."], "caution": "Some of these results are doubtful; see the notes after them.", "values": {"mean_surface_energy_J_per_m2": null, "ionisation_energy_eV": null, "electron_affinity_eV": null}, "structure": {"cell": {"a": 5.275, "c": 10.401}, "sites": [["Co", "2a", 0, 0, 0], ["Ga", "2b", 0, 0, 0.5], ["Ga", "2c", 0, 0.5, 0.25], ["S", "8g", 0.2452, 0.2546, 0.872]], "relaxed_in": "r²SCAN", "starting_structure": "a calculated one from the Materials Project", "slab": {"atoms": 42, "thickness_A": 28.2, "surface_cell": {"a": 5.27, "b": 6.4, "gamma": 114.3}}}, "ground_state": {"method": "r²SCAN", "program": "dft", "energy_above_hull_meV_per_atom": 0, "magnetic_order": "antiferromagnetic"}, "notes_on_the_results": {"notes": ["As cut, the slab has an electric field inside, from a polar cut or from charge that passes between its sides, and it wasn't relaxed. Another termination of this face needn't have one. Such a field tilts a slab's levels, and makes its energy depend on its thickness. So its figures are unreliable, and none is given as a value.", "The remaining notes are on the crystal's structure and ground state.", "Without a U, the gap in r²SCAN of a compound with moments on an open d shell can be several times too narrow."], "on_the_method": {"known_error": "None applies, since it gives no value."}}, "run_times": {"this_property": ["The learned potential PET-OMat, first guess at the structure, which DFT may not use (14 atoms): 11 s on 4 vCPUs (Intel Xeon).", "The learned potential PET-OMat, screening and relaxations of candidate slabs, 6 runs: from 61 s (at most 96 atoms, 1 face) to 5.5 min (at most 96 atoms, 13 faces) on 16 vCPUs, summing to 12 min.", "r²SCAN single point, 21 runs (spin-polarised): from 10 s (14 atoms, 56 k-points) to 11 min (42 atoms, 66 k-points, cell with vacuum) on 16 vCPUs (AMD EPYC), summing to 48 min.", "r²SCAN single point, 4 runs (spin-polarised, cell with vacuum): from 3.2 min (84 atoms, 36 k-points) to 7.8 min (70 atoms, 45 k-points) on 32 vCPUs (AMD EPYC), summing to 20 min.", "r²SCAN single point (28 atoms, 468 k-points, spin-polarised): 34 min on 16 vCPUs (AMD EPYC).", "r²SCAN relaxation in a fixed cell, 2 runs (spin-polarised, cell with vacuum): 2.2 min (56 atoms, 4 k-points, 12 steps) and 5.8 min (84 atoms, 9 k-points, 5 steps) on 16 vCPUs (AMD EPYC).", "r²SCAN single point with band energies (84 atoms, 9 k-points, bands at 14 k-points, spin-polarised, cell with vacuum): 6.7 min on 16 vCPUs (AMD EPYC).", "r²SCAN single point with band energies (14 atoms, 32 k-points, bands at 1 k-point, spin-polarised): 22 s on 4 vCPUs (AMD EPYC).", "HSE06 single point with band energies (14 atoms, 32 k-points, bands at 7 k-points, spin-polarised): 3.1 min on 16 vCPUs (Intel Xeon).", "HSE06 single point (56 atoms, 4 k-points, spin-polarised, cell with vacuum): 1.9 h on 32 vCPUs (AMD EPYC).", "Together these used 100 vCPU-hours.", "These runs were for 7 cuts of its faces together."]}}